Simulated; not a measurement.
{"formula": "Mn2C", "space_group": "Pnnm", "property": "magnetic ground state among collinear orders", "method": {"name": "r²SCAN", "program": "dft", "known_error": "On metals of V to Ni other than oxides and halides in our tests, it told rightly whether a magnet has a net moment or is an antiferromagnet in 82 of 96, made strong magnets' net moments 14% too large on average, and gave moments to 13 of 22 that have no magnetic order. Its competing phases and elements may have used one too. Put on one zero, their energies agreed within 0.13 meV per atom in nine of ten, but about one magnetic run in fifty ended in another state."}, "notes": ["The moments are spins alone, and a site's is that within a sphere whose radius is about 0.4 of its atom's shortest bond.", "Moments that are too large can reverse the polarisation's sign, as they do in iron.", "In our tests r²SCAN made most magnetic metals' net moments too large, a few by over half. A weak moment can be several times too large, and even a large one may not be real."], "caution": "Some of these results are doubtful; see the notes after them.", "values": {"magnetic_order": "ferromagnetic", "kind_of_order_is_decided_in_this_method": true, "net_moment_μB_per_formula_unit": 5.31, "magnetisation_T": 1.95, "site_moments_μB": {"Mn": 2.55, "C": -0.27}, "spin_polarisation_at_fermi_level_percent": -13, "list_of_orders": [{"order": "parallel spins", "energy_meV_per_magnetic_atom": 0}, {"order": "spins opposed in half of the Mn–Mn pairs at 2.64 Å, 1/4 at 2.79 Å and none at 2.92 Å", "energy_meV_per_magnetic_atom": 105}, {"order": "spins opposed in none of the Mn–Mn pairs at 2.64 Å, half at 2.79 Å and none at 2.92 Å", "energy_meV_per_magnetic_atom": 105}, {"order": "spins opposed in all of the Mn–Mn pairs at 2.64 Å, half at 2.79 Å and none at 2.92 Å", "energy_meV_per_magnetic_atom": 136}]}, "structure": {"cell": {"a": 4.606, "b": 4.713, "c": 2.92}, "sites": [["Mn", "4g", 0.287, 0.3119, 0], ["C", "2a", 0, 0, 0]], "relaxed_in": "r²SCAN", "starting_structure": "a calculated one, made by putting other elements into a structure from the Materials Project or the Crystallography Open Database and relaxing it with the learned potential PET-OMat"}, "ground_state": {"method": "r²SCAN", "program": "dft", "energy_above_hull_meV_per_atom": 0}, "notes_on_the_results": {"notes": ["By their coarse meshes of k-points, the list's energies can be several meV off.", "The polarisation is averaged over about 0.1 eV, and is negative since it favours the minority spin.", "This is the lowest state found from 21 collinear starts. The list's distances and energies, per Mn, are from rougher runs with fewer k-points, on the structure relaxed from parallel spins. With the two compared states relaxed and with the full k-points, the best other state (spins opposed in all of the pairs at 2.64 Å, half at 2.79 Å and all at 2.92 Å) lies 75 meV per Mn higher. The list leaves out further states, from +142 up.", "The best other state, which lay at +147 meV per Mn in the rougher runs, has relaxed into a structure that differs from the ground state's by a strain of up to 3.5% and shifts of up to 0.23 Å. A start with parallel spins that is relaxed from there reaches no clearly lower form."]}}